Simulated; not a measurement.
{"material": "Hf0.5Zr0.5O2 with Y on 12.5% of the cation sites and F on 6.25% of the anion sites, stress-free", "wanted": "its permittivity, stiffness and piezoelectric constants", "series": ["Hf0.5Zr0.5O2 with 4 X on cation sites and 4 F on anion sites, in a cell of 32 formula units, stress-free: the element X changes", "Hf0.5Zr0.5O2 with n Y on cation sites and n F on anion sites, in a cell of 32 formula units, stress-free: the number n changes", "Fluorite oxides with 4 Y on cation sites and 4 F on anion sites, in a cell of 32 formula units, stress-free: the host changes"], "method": "Plane-wave PAW DFT in our DFT code, at 0 K, in a neutral periodic cell of 32 formula units, Hf14Zr14Y4O60F4, with a smooth cutoff centred at 570 eV (510 in HSE06). Structures were searched with the learned potential PET-MAD, and relaxed on the forces of r²SCAN+rVV10. The cations are in one fixed quasi-random arrangement. Vacancies and guest anions are on the lowest sites that a search of each stress-free phase found. The search for the tetragonal phase leans against forms in which Hf and Zr lose their eighth bond, so such a form can lie lower. The cell's edges are relaxed and its angles held, but for the monoclinic one. Values in r²SCAN, PBEsol, LDA and HSE06 are each relaxed again in that functional, on its own lattice. Gaps are between the last filled and the first empty level on four k-points that include Γ, after a search for lower electronic states. Optical permittivities and Born charges are by perturbation theory, on k-points that our DFT code refines. The ions' harmonic response, the stiffness and the Berry phases are by finite differences on the k-point (¼, ¼, ¼), and in HSE06 on those four points.", "definitions": "Permittivities are relative and at fixed strain, stiffnesses are at fixed field, and piezoelectric constants are the proper ones. All are those of one domain, with no part from moving walls, hopping defects or a change of phase. Axes 1, 2 and 3 are x, y and z, which lie along or near each cell's a, b and c. In the polar phase a is the long axis, and c points along the polarisation as counted from the fluorite structure. The tetragonal phase has a cell like the fluorite's, and its fourfold axis is that of its largest shift, which is usually a. d33f is along c, with the plane across it clamped. A mean is a third of the trace. The effective polar frequency is that at which one vibration with all the Born charges' strength would give the ions' part of the permittivity. The shifts are means along axis 3, for a field or a strain along it, and linearity is tested only there. Coordinations are Hoppe's effective ones.", "known_errors": ["Mean errors of r²SCAN+rVV10 against measurements at room temperature, with marks that were set beforehand: monoclinic and polar fluorites' static permittivity, 17% on 4 values (mark 25%); bulk yttria-stabilised zirconia's static permittivity, 21% on 4 values (mark 20%) and 44% on 1 change with doping, which misses; doped tetragonal and cubic films' static permittivity, 41% on 6 values (mark 25%), which misses; yttria-stabilised zirconia's optical permittivity, 9% on 1 value (mark 10%).", "For HfO2 and its alloys alone, the sizes were off by these amounts: static permittivity −31 to +145% (8 values).", "For ZrO2 and its alloys alone, the sizes were off by these amounts: static permittivity −11 to +27% (6 values); optical permittivity +9% (1 value).", "Laboratories differ by up to about half on these permittivities. Stiffnesses, piezoelectric constants, strained films and uncompensated vacancies weren't checked against measurements.", "Against denser k-meshes, in one or two doped cells, the semilocal permittivities, stiffnesses and e33 moved by 0.2% at most, and the shears' e by under 2%, but the one k-point splits tetragonal HfO2's two equal principal values by up to 6%.", "In 16 polar cells VASP, along our DFT code's patterns of shifts, differed on average by 2.9% in the ions' part of ε33, 3.7% in e33 and 0.6% in C33.", "In 3 doped hafnias, the standard deviation between two or three quasi-random arrangements was 0 to 2% in the monoclinic phase's mean static permittivity, 1 to 5% in the polar one's, 18 to 39% in the tetragonal one's and 7 to 43% in e33.", "In 5 doped zirconias, the standard deviation between two or three quasi-random arrangements was 0 to 1% in the monoclinic phase's mean static permittivity, 1 to 10% in the polar one's, 2 to 7% in the tetragonal one's and 3 to 32% in e33."], "doubts": ["Some of these results are doubtful; see the notes after them."], "phases": {"polar orthorhombic (Pca2₁)": {"mean_static_permittivity": {"r²SCAN+rVV10": 21.8, "r²SCAN": 22.5, "PBEsol": 23.1, "LDA": 21.7, "HSE06": 21.8}, "static_permittivity_11_22_33": {"r²SCAN+rVV10": [19.0, 22.6, 23.9], "r²SCAN": [19.5, 23.5, 24.6], "PBEsol": [20.2, 24.3, 24.8], "LDA": [19.0, 22.8, 23.3], "HSE06": [18.9, 22.6, 23.9]}, "mean_optical_permittivity": {"r²SCAN+rVV10": 4.65, "r²SCAN": 4.62, "PBEsol": 5.05, "LDA": 5.05, "HSE06": 4.33}, "e33_C_per_m2": {"r²SCAN+rVV10": -1.35, "r²SCAN": -1.21, "PBEsol": -1.24, "LDA": -1.41, "HSE06": -1.18}, "e31_C_per_m2": {"r²SCAN+rVV10": -1.35, "r²SCAN": -1.61, "PBEsol": -1.32, "LDA": -0.98, "HSE06": -1.72}, "e32_C_per_m2": {"r²SCAN+rVV10": -1.39, "r²SCAN": -1.39, "PBEsol": -1.33, "LDA": -1.28, "HSE06": -1.36}, "e15_C_per_m2": {"r²SCAN+rVV10": -0.19, "r²SCAN": -0.26, "PBEsol": -0.2, "LDA": -0.11, "HSE06": -0.29}, "e24_C_per_m2": {"r²SCAN+rVV10": 0.63, "r²SCAN": 0.61, "PBEsol": 0.65, "LDA": 0.69, "HSE06": 0.52}, "d33_pm_per_V": {"r²SCAN+rVV10": -2.3, "r²SCAN": -1.7, "PBEsol": -2.0, "LDA": -2.8, "HSE06": -1.5}, "d31_pm_per_V": {"r²SCAN+rVV10": -2.2, "r²SCAN": -3.5, "PBEsol": -2.3, "LDA": -0.7, "HSE06": -4.1}, "d32_pm_per_V": {"r²SCAN+rVV10": -2.1, "r²SCAN": -1.9, "PBEsol": -2.1, "LDA": -2.0, "HSE06": -1.6}, "d15_pm_per_V": {"r²SCAN+rVV10": -2.3, "r²SCAN": -3.3, "PBEsol": -2.6, "LDA": -1.3, "HSE06": -3.8}, "d24_pm_per_V": {"r²SCAN+rVV10": 7.5, "r²SCAN": 7.4, "PBEsol": 8.3, "LDA": 8.3, "HSE06": 6.1}, "d33f_pm_per_V": {"r²SCAN+rVV10": -3.67, "r²SCAN": -3.28, "PBEsol": -3.47, "LDA": -3.79, "HSE06": -3.1}, "C11_C22_C33_GPa": {"r²SCAN+rVV10": [359, 378, 372], "r²SCAN": [337, 375, 373], "PBEsol": [345, 364, 359], "LDA": [380, 384, 375], "HSE06": [330, 384, 381]}, "C23_C13_C12_GPa": {"r²SCAN+rVV10": [129, 111, 144], "r²SCAN": [127, 102, 133], "PBEsol": [127, 110, 140], "LDA": [137, 128, 159], "HSE06": [128, 96, 129]}, "C44_C55_C66_GPa": {"r²SCAN+rVV10": [85, 83, 117], "r²SCAN": [83, 77, 112], "PBEsol": [79, 78, 110], "LDA": [84, 86, 119], "HSE06": [86, 76, 111]}, "Hill_bulk_and_shear_moduli_GPa": {"r²SCAN+rVV10": [208, 104], "r²SCAN": [201, 101], "PBEsol": [202, 98], "LDA": [221, 104], "HSE06": [199, 102]}, "gap_eV": {"r²SCAN+rVV10": 4.59, "r²SCAN": 4.59, "PBEsol": 4.05, "LDA": 4.06, "HSE06": 5.76}, "lattice_constants_A": {"r²SCAN+rVV10": [5.284, 5.082, 5.115], "r²SCAN": [5.302, 5.093, 5.13], "PBEsol": [5.276, 5.076, 5.108], "LDA": [5.227, 5.038, 5.065], "HSE06": [5.294, 5.087, 5.124]}, "what_explains_them_in_r²SCAN+rVV10": {"volume_per_cation_site_A3": 34.34, "density_g_per_cm3": 7.808, "by_element": {"Y": {"coordination": 6.9, "bond_A": 2.258, "bader_charge_e": 2.26, "mean_born_charge_e": 3.98, "shift_against_O_pm_per_MV_per_cm": 0.93, "shift_against_O_pm_per_percent_of_strain": -1.61}, "Hf": {"coordination": 6.7, "bond_A": 2.132, "bader_charge_e": 2.73, "mean_born_charge_e": 5.16, "shift_against_O_pm_per_MV_per_cm": 0.76, "shift_against_O_pm_per_percent_of_strain": -0.92}, "Zr": {"coordination": 6.6, "bond_A": 2.145, "bader_charge_e": 2.69, "mean_born_charge_e": 5.26, "shift_against_O_pm_per_MV_per_cm": 0.82, "shift_against_O_pm_per_percent_of_strain": -0.91}, "O": {"coordination": 3.4, "bond_A": 2.144, "bader_charge_e": -1.36, "mean_born_charge_e": -2.59}, "F": {"coordination": 3.0, "bond_A": 2.234, "bader_charge_e": -0.82, "mean_born_charge_e": -1.54, "shift_against_O_pm_per_MV_per_cm": -0.56, "shift_against_O_pm_per_percent_of_strain": 1.32}}, "largest_shear_stress_that_the_held_shape_leaves_GPa": 1.1, "anions'_mean_polar_shift_A": 0.276, "vacancies'_and_guest_anions'_sites": [{"what": "F", "bonded_sites": ["Hf", "Y", "Zr"], "nearest_dopant_A": 2.2}, {"what": "F", "bonded_sites": ["Hf", "Y", "Zr"], "nearest_dopant_A": 2.0}, {"what": "F", "bonded_sites": ["Hf", "Hf", "Y"], "nearest_dopant_A": 2.0}, {"what": "F", "bonded_sites": ["Hf", "Y", "Zr"], "nearest_dopant_A": 2.0}], "effective_polar_frequency_per_cm": 302, "ions'_part_of_the_permittivity_33": {"linear": 19.3, "between fields of ±1 MV/cm": 19.3}, "with_the_ions_clamped": {"e33_C_per_m2": 0.55, "C33_GPa": 417}, "ions'_part_of_e33_C_per_m2": {"linear": -1.91, "between strains of ±0.5%": -1.91}}}, "tetragonal (P4₂/nmc)": {"mean_static_permittivity": {"r²SCAN+rVV10": 44.2, "r²SCAN": 45.0, "PBEsol": 31.2, "LDA": 40.7, "HSE06": 27.3}, "static_permittivity's_principal_values": {"r²SCAN+rVV10": [19.6, 47.6, 65.3], "r²SCAN": [19.5, 56.2, 59.3], "PBEsol": [21.1, 32.8, 39.6], "LDA": [21.1, 44.3, 56.8], "HSE06": [19.7, 28.9, 33.5]}, "mean_optical_permittivity": {"r²SCAN+rVV10": 4.68, "r²SCAN": 4.65, "PBEsol": 5.04, "LDA": 5.12, "HSE06": 4.32}, "gap_eV": {"r²SCAN+rVV10": 4.7, "r²SCAN": 4.72, "PBEsol": 4.0, "LDA": 4.12, "HSE06": 5.72}, "lattice_constants_A": {"r²SCAN+rVV10": [5.222, 5.105, 5.108], "r²SCAN": [5.25, 5.12, 5.119], "PBEsol": [5.209, 5.097, 5.1], "LDA": [5.143, 5.055, 5.059], "HSE06": [5.263, 5.108, 5.142]}, "share_of_Hf_and_Zr_with_eight_bonds_of_those_that_vacancies_allow": {"r²SCAN+rVV10": 0.75, "r²SCAN": 0.68, "PBEsol": 0.36, "LDA": 0.86, "HSE06": 0.29}, "no_value": {"r²SCAN+rVV10": "It's unstable against some strain, so nothing that rests on its stiffness is given."}, "what_explains_them_in_r²SCAN+rVV10": {"volume_per_cation_site_A3": 34.04, "density_g_per_cm3": 7.878, "by_element": {"Y": {"coordination": 7.5, "bond_A": 2.305, "bader_charge_e": 2.26, "mean_born_charge_e": 3.92, "shift_against_O_pm_per_MV_per_cm": 1.36}, "Hf": {"coordination": 6.6, "bond_A": 2.134, "bader_charge_e": 2.73, "mean_born_charge_e": 5.22, "shift_against_O_pm_per_MV_per_cm": 3.3}, "Zr": {"coordination": 6.7, "bond_A": 2.153, "bader_charge_e": 2.7, "mean_born_charge_e": 5.32, "shift_against_O_pm_per_MV_per_cm": 3.45}, "O": {"coordination": 3.4, "bond_A": 2.158, "bader_charge_e": -1.37, "mean_born_charge_e": -2.61}, "F": {"coordination": 2.3, "bond_A": 2.145, "bader_charge_e": -0.81, "mean_born_charge_e": -1.6, "shift_against_O_pm_per_MV_per_cm": -4.68}}, "largest_shear_stress_that_the_held_shape_leaves_GPa": 0.8, "anions'_mean_tetragonal_shift_along_a_b_c_A": [0.25, 0.01, 0.04], "vacancies'_and_guest_anions'_sites": [{"what": "F", "bonded_sites": ["Hf", "Hf", "Hf", "Zr"], "nearest_dopant_A": 4.2}, {"what": "F", "bonded_sites": ["Hf", "Hf", "Y", "Zr"], "nearest_dopant_A": 2.1}, {"what": "F", "bonded_sites": ["Hf", "Hf", "Zr", "Zr"], "nearest_dopant_A": 4.2}, {"what": "F", "bonded_sites": ["Hf", "Zr", "Zr", "Zr"], "nearest_dopant_A": 4.3}], "effective_polar_frequency_per_cm": 200, "ions'_part_of_the_permittivity_33": {"linear": 49.2, "between fields of ±1 MV/cm": 76.9}}}, "monoclinic (P2₁/c)": {"mean_static_permittivity": {"r²SCAN+rVV10": 17.5, "r²SCAN": 17.9, "PBEsol": 18.4, "LDA": 17.4, "HSE06": 17.4}, "static_permittivity's_principal_values": {"r²SCAN+rVV10": [14.9, 18.4, 19.3], "r²SCAN": [15.3, 18.8, 19.7], "PBEsol": [15.7, 19.2, 20.3], "LDA": [14.8, 18.2, 19.3], "HSE06": [15.1, 18.0, 19.0]}, "mean_optical_permittivity": {"r²SCAN+rVV10": 4.5, "r²SCAN": 4.47, "PBEsol": 4.86, "LDA": 4.87, "HSE06": 4.19}, "Hill_bulk_and_shear_moduli_GPa": {"r²SCAN+rVV10": [181, 89]}, "gap_eV": {"r²SCAN+rVV10": 4.46, "r²SCAN": 4.48, "PBEsol": 3.91, "LDA": 3.9, "HSE06": 5.63}, "lattice_constants_A": {"r²SCAN+rVV10": [5.326, 5.172, 5.225], "r²SCAN": [5.356, 5.193, 5.223], "PBEsol": [5.329, 5.173, 5.211], "LDA": [5.273, 5.127, 5.178], "HSE06": [5.353, 5.196, 5.209]}, "what_explains_them_in_r²SCAN+rVV10": {"angles_deg": [90.0, 90.0, 99.2], "volume_per_cation_site_A3": 35.52, "density_g_per_cm3": 7.549, "by_element": {"Y": {"coordination": 6.8, "bond_A": 2.251, "bader_charge_e": 2.25, "mean_born_charge_e": 3.93, "shift_against_O_pm_per_MV_per_cm": 0.48}, "Hf": {"coordination": 6.7, "bond_A": 2.13, "bader_charge_e": 2.72, "mean_born_charge_e": 5.12, "shift_against_O_pm_per_MV_per_cm": 0.53}, "Zr": {"coordination": 6.7, "bond_A": 2.14, "bader_charge_e": 2.68, "mean_born_charge_e": 5.17, "shift_against_O_pm_per_MV_per_cm": 0.56}, "O": {"coordination": 3.4, "bond_A": 2.144, "bader_charge_e": -1.36, "mean_born_charge_e": -2.56}, "F": {"coordination": 2.9, "bond_A": 2.211, "bader_charge_e": -0.81, "mean_born_charge_e": -1.51, "shift_against_O_pm_per_MV_per_cm": -0.04}}, "largest_shear_stress_that_the_held_shape_leaves_GPa": 0.2, "vacancies'_and_guest_anions'_sites": [{"what": "F", "bonded_sites": ["Hf", "Y", "Zr"], "nearest_dopant_A": 2.0}, {"what": "F", "bonded_sites": ["Hf", "Y", "Zr"], "nearest_dopant_A": 2.1}, {"what": "F", "bonded_sites": ["Y", "Zr", "Zr"], "nearest_dopant_A": 2.0}, {"what": "F", "bonded_sites": ["Hf", "Y", "Zr"], "nearest_dopant_A": 2.0}], "effective_polar_frequency_per_cm": 340, "ions'_part_of_the_permittivity_33": {"linear": 13.9, "between fields of ±1 MV/cm": 13.9}}}}, "changes": {"from": "Hf0.5Zr0.5O2, stress-free", "the polar phase's mean static permittivity": {"r²SCAN+rVV10": -1.1, "r²SCAN": -1.1, "PBEsol": -1.1, "LDA": -1.0, "HSE06": -0.9, "methods_agree_on_the_sign": "yes"}, "the polar phase's e33, in C/m²": {"r²SCAN+rVV10": 0.17, "r²SCAN": 0.16, "PBEsol": 0.2, "LDA": 0.2, "HSE06": 0.17, "methods_agree_on_the_sign": "yes"}, "the polar phase's d33 with its plane clamped, in pm/V": {"r²SCAN+rVV10": 0.21, "r²SCAN": 0.2, "PBEsol": 0.35, "LDA": 0.37, "HSE06": 0.22, "methods_agree_on_the_sign": "yes"}, "the tetragonal phase's mean static permittivity": {"r²SCAN+rVV10": -16.0, "r²SCAN": -32.3, "PBEsol": -32.2, "LDA": -5.5, "HSE06": -35.6, "methods_agree_on_the_sign": "yes"}, "the monoclinic phase's mean static permittivity": {"r²SCAN+rVV10": -1.0, "r²SCAN": -0.9, "PBEsol": -1.0, "LDA": -1.1, "HSE06": -0.7, "methods_agree_on_the_sign": "yes"}}, "r²SCAN+rVV10_structure_of_the_polar_phase": {"cell_A": [[10.569, 0.0, 0.0], [0.0, 10.165, 0.0], [0.0, 0.0, 10.229]], "fractional_positions": {"Y": "0.9847 0.9829 0.0023; 0.7674 0.4822 0.7487; 0.4850 0.4832 0.4937; 0.5123 0.2542 0.2471", "Hf": "0.9874 0.9923 0.5011; 0.0187 0.7560 0.2520; 0.9816 0.4933 0.4978; 0.0245 0.2716 0.7468; 0.7430 0.7614 0.4928; 0.7341 0.2548 0.4997; 0.5030 0.7694 0.7579; 0.5141 0.7584 0.2473; 0.4871 0.4919 0.0010; 0.5172 0.2565 0.7492; 0.2652 0.9873 0.2543; 0.2327 0.7571 0.9997; 0.2326 0.7560 0.5009; 0.2435 0.2680 0.9984", "Zr": "0.0164 0.7548 0.7485; 0.9844 0.4915 0.0023; 0.0133 0.2635 0.2602; 0.7558 0.9872 0.7413; 0.7666 0.9931 0.2525; 0.7366 0.7641 0.0097; 0.7631 0.4881 0.2519; 0.7348 0.2583 0.0006; 0.4800 0.9946 0.0017; 0.4825 0.9892 0.4976; 0.2605 0.9946 0.7496; 0.2709 0.4946 0.7487; 0.2654 0.4935 0.2465; 0.2356 0.2568 0.4998", "O": "0.8566 0.8600 0.8709; 0.8866 0.8558 0.6231; 0.8699 0.8559 0.3765; 0.8789 0.8440 0.1310; 0.9375 0.5932 0.8267; 0.8155 0.5923 0.5591; 0.9325 0.5894 0.3180; 0.8143 0.5888 0.0629; 0.8809 0.3401 0.8786; 0.8898 0.3530 0.6205; 0.8690 0.3524 0.3769; 0.8856 0.3580 0.1288; 0.8195 0.0860 0.5696; 0.9377 0.0888 0.3220; 0.8175 0.0958 0.0793; 0.6090 0.8916 0.8773; 0.6344 0.8792 0.6275; 0.6152 0.8856 0.3788; 0.6325 0.8964 0.1286; 0.6798 0.6578 0.3236; 0.5680 0.6631 0.0660; 0.6125 0.3883 0.8769; 0.6325 0.3763 0.6241; 0.6312 0.3891 0.3728; 0.6359 0.3986 0.1195; 0.6889 0.1559 0.8188; 0.5702 0.1456 0.5782; 0.6846 0.1470 0.3330; 0.5695 0.1565 0.0579; 0.3623 0.8563 0.8750; 0.3845 0.8545 0.6262; 0.3641 0.8442 0.3752; 0.3823 0.8571 0.1249; 0.4435 0.5921 0.8187; 0.3179 0.5965 0.5768; 0.4323 0.5898 0.3028; 0.3170 0.5921 0.0622; 0.3693 0.3578 0.8733; 0.3784 0.3432 0.6283; 0.3555 0.3570 0.3718; 0.3804 0.3628 0.1166; 0.4285 0.0906 0.8208; 0.3139 0.0861 0.5699; 0.4275 0.0754 0.3258; 0.3116 0.0958 0.0757; 0.1177 0.8867 0.8694; 0.1349 0.8924 0.6222; 0.1162 0.8925 0.3758; 0.1369 0.8879 0.1291; 0.1868 0.6580 0.8212; 0.0663 0.6574 0.5705; 0.1805 0.6565 0.3254; 0.0694 0.6570 0.0755; 0.1233 0.3971 0.8761; 0.1336 0.3958 0.6264; 0.1127 0.3940 0.3781; 0.1343 0.3881 0.1256; 0.1743 0.1566 0.8308; 0.0695 0.1566 0.5773; 0.1800 0.1563 0.3197", "F": "0.9352 0.0907 0.8055; 0.6814 0.6695 0.8186; 0.5732 0.6580 0.5856; 0.0676 0.1679 0.0720"}}, "notes_on_the_results": {"doubts": ["In r²SCAN+rVV10, r²SCAN, PBEsol and HSE06 the tetragonal cell has distorted with the cell's own period, and only 29 to 75% of the Hf and Zr that could have eight bonds keep them. That can halve its permittivity.", "In r²SCAN+rVV10 the tetragonal cell would deform if it were wholly free, so its permittivity is only that of a held cell. The other methods weren't tested for that.", "The tetragonal phase's ions don't respond linearly to fields of ±1 MV/cm in r²SCAN+rVV10, so its linear values may hold only for much smaller ones.", "The methods disagree widely on the tetragonal phase's mean static permittivity: from 27.3 to 45.0.", "The tetragonal phase's atoms moved further after its cell was relaxed, which leaves a stress of 2.3 GPa in PBEsol."]}, "run_times": ["one phase's search with PET-MAD, and its r²SCAN+rVV10 relaxations in our DFT code, 6 runs (96 atoms): 729 to 7,456 s each on 8 vCPUs (AMD EPYC, Intel Xeon).", "r²SCAN+rVV10 relaxations and responses to fields and strains, for 3 phases, in our DFT code (96 atoms): 8,681 s on 16 vCPUs (Intel Xeon).", "the phases relaxed again in r²SCAN, in our DFT code, with steps from PET-MAD (96 atoms): 260 s on 8 vCPUs (Intel Xeon).", "r²SCAN relaxations and responses to fields and strains, for 3 phases, in our DFT code (96 atoms): 2,606 s on 16 vCPUs (Intel Xeon).", "the phases relaxed again in PBEsol, in our DFT code, with steps from PET-MAD (96 atoms): 306 s on 8 vCPUs (Intel Xeon).", "PBEsol relaxations and responses to fields and strains, for 3 phases, in our DFT code (96 atoms): 1,123 s on 16 vCPUs (AMD EPYC).", "the phases relaxed again in LDA, in our DFT code, with steps from PET-MAD (96 atoms): 644 s on 8 vCPUs (Intel Xeon).", "LDA relaxations and responses to fields and strains, for 3 phases, in our DFT code (96 atoms): 808 s on 16 vCPUs (AMD EPYC).", "HSE06 relaxations and responses to fields and strains, for 3 phases, in our DFT code (96 atoms): 462 s on one H100."]}